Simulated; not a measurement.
{"formula": "V6CrGa", "space_group": "Pm-3", "property": "magnetic ground state among collinear orders", "method": {"name": "r²SCAN", "program": "dft", "known_error": "On metals of V to Ni other than oxides and halides in our tests, it told rightly whether a magnet has a net moment or is an antiferromagnet in 82 of 96, made strong magnets' net moments 14% too large on average, and gave moments to 13 of 22 that have no magnetic order. Its competing phases and elements may have used any of our builds. Put on one zero, their energies agreed within 0.13 meV per atom in nine of ten, but about one magnetic run in fifty ended in another state."}, "notes": ["The moments are spins alone, and a site's is that within a sphere whose radius is about 0.4 of its atom's shortest bond.", "Moments that are too large can reverse the polarisation's sign, as they do in iron.", "r²SCAN puts the magnetic metals Cr, Fe and Co too low in energy beside many of their compounds, so one that has been made can seem unstable, most of all where that element is among its competing phases.", "In our tests r²SCAN made most magnetic metals' net moments too large, a few by over half. A weak moment can be several times too large, and even a large one may not be real."], "caution": "Some of these results are doubtful; see the notes after them.", "values": {"magnetic_order": "ferrimagnetic", "kind_of_order_is_decided_in_this_method": true, "net_moment_μB_per_formula_unit": 0.14, "magnetisation_T": 0.015, "site_moments_μB": {"V": -0.23, "Cr": 1.83}, "spin_polarisation_at_fermi_level_percent": -19, "list_of_orders": [{"order": "parallel spins on Cr", "energy_meV_per_magnetic_atom": 0}, {"order": "spins opposed in 1/3 of the Cr–Cr pairs at 4.73 Å (1.3 μB on Cr)", "energy_meV_per_magnetic_atom": 87}, {"order": "no moments", "energy_meV_per_magnetic_atom": 108}]}, "structure": {"cell": {"a": 4.73}, "sites": [["V", "6f", 0.2429, 0, 0.5], ["Cr", "1a", 0, 0, 0], ["Ga", "1b", 0.5, 0.5, 0.5]], "relaxed_in": "r²SCAN", "starting_structure": "a calculated one from the Open Quantum Materials Database"}, "ground_state": {"method": "r²SCAN", "program": "dft", "energy_above_hull_meV_per_atom": 32}, "notes_on_the_results": {"notes": ["By their coarse meshes of k-points, the list's energies can be several meV off.", "The polarisation is averaged over about 0.1 eV, and is negative since it favours the minority spin.", "The sites' moments are largely cancelled by an opposed spin that is spread over the other atoms and between them.", "This is the lowest state found from 16 collinear starts. The list's distances and energies, per Cr, are from rougher runs with fewer k-points, on the structure relaxed from parallel spins. With the two compared states relaxed and with the full k-points, the best other state whose large spins aren't parallel lies 81 meV per Cr higher."]}}